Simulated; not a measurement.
{"formula": "CrTi3Se8", "space_group": "R-3m", "property": "one free layer's structure and bands, and the energy to peel it off the crystal", "method": {"name": "r²SCAN+rVV10", "program": "dft", "known_error": "Layers with moments or a Hubbard U are all but untested against measurement, and in our tests of r²SCAN+rVV10 on others its exfoliation energies lay within the wide scatter of measurements for three crystals and 35% under the one measurement for a fourth, and of gapless layers only graphene has been compared, whose work function it put 0.3 eV too low."}, "notes": ["The layer's values leave out spin–orbit coupling.", "The free layer keeps the order of spins that it has within the crystal, and no other was tried.", "r²SCAN can give a metal moments that the real one lacks, so the layer's may be false, and so may the bands that it has with them.", "The shortest contact between the crystal's layers is Se–Se.", "The layer was relaxed with about 14 Å of vacuum between its images, keeping its symmetry, and wasn't tested for distortions or unstable vibrations. Its cell is converged to about 0.3% by its stress, with any steps made between relaxations in fixed cells.", "The space group and the ground state are the bulk crystal's, as are the sizes of the errors in the later notes, though their warnings about the method hold for the layer too.", "The remaining notes are on the crystal's structure and ground state.", "Without a U, r²SCAN+rVV10 can turn an insulating sulfide or selenide with moments into a metal, as r²SCAN did GaV₄S₈ in our tests, though most such metals had no gap in HSE06 either.", "r²SCAN+rVV10 can give a metal moments that are too large, or that the real one lacks, and can choose the wrong order."], "caution": "Some of these results are doubtful; see the notes after them.", "values": {"exfoliation_energy_meV_per_Å2": 19.1, "exfoliation_energy_meV_per_atom": 68, "exfoliation_energy_from_a_better_stacking_meV_per_Å2": 21.7, "layer_band_gap_eV": 0.0, "layer_states_at_fermi_level_per_eV_per_atom": 0.24, "layer_work_function_eV": 5.91, "layer_magnetic_order": "antiferromagnetic", "layer_thickness_between_outermost_nuclei_Å": 3.11, "layer_strain_when_freed_percent": -0.3, "layer_spacing_in_the_crystal_Å": 6.26, "shortest_contact_between_layers_Å": 3.77}, "structure": {"free_layer": {"layer_group_in_its_standard_setting": "p-3m1", "cell": {"a": 6.991, "b": 12.095, "gamma": 90.0}, "columns": ["element", "x", "y", "height_Å", "moment_within_its_sphere_μB"], "atoms": [["Cr", 0.0, 0.0, 0.0, 2.7], ["Cr", 0.5, 0.5, 0.0, -2.7], ["Ti", 0.0, 0.5, 0.0, -0.01], ["Ti", 0.25, 0.25, 0.0, 0.0], ["Ti", 0.25, 0.75, 0.0, 0.0], ["Ti", 0.5, 0.0, 0.0, 0.01], ["Ti", 0.75, 0.25, 0.0, 0.0], ["Ti", 0.75, 0.75, 0.0, 0.0], ["Se", 0.0, 0.6667, -1.554, 0.0], ["Se", 0.5, 0.1667, -1.554, 0.0], ["Se", 0.0, 0.1653, -1.534, -0.03], ["Se", 0.2478, 0.9174, -1.534, -0.03], ["Se", 0.2522, 0.4174, -1.534, 0.03], ["Se", 0.5, 0.6653, -1.534, 0.03], ["Se", 0.7478, 0.4174, -1.534, 0.03], ["Se", 0.7522, 0.9174, -1.534, -0.03], ["Se", 0.0, 0.8347, 1.534, -0.03], ["Se", 0.2478, 0.0826, 1.534, -0.03], ["Se", 0.2522, 0.5826, 1.534, 0.03], ["Se", 0.5, 0.3347, 1.534, 0.03], ["Se", 0.7478, 0.5826, 1.534, 0.03], ["Se", 0.7522, 0.0826, 1.534, -0.03], ["Se", 0.0, 0.3333, 1.554, 0.0], ["Se", 0.5, 0.8333, 1.554, 0.0]], "relaxed_in": "r²SCAN+rVV10"}, "bulk_crystal": {"cell": {"a": 7.008, "c": 18.793}, "sites": [["Cr", "3a", 0, 0, 0], ["Ti", "9e", 0.5, 0, 0], ["Se", "6c", 0, 0, 0.2512], ["Se", "18h", 0.1653, 0.8347, 0.0812]], "relaxed_in": "r²SCAN+rVV10", "starting_structure": "a calculated one from the Alexandria database"}}, "ground_state": {"method": "r²SCAN+rVV10", "program": "dft", "energy_above_hull_meV_per_atom": 20, "magnetic_order": "antiferromagnetic"}, "notes_on_the_results": {"notes": ["By an estimate from runs of rigid layers, the crystal would gain 2.6 meV/Å² by sliding its layers to another stacking.", "The cell given is the layer's magnetic one, with 2 times the area of its chemical cell.", "The remaining notes are on the crystal's structure and ground state.", "The crystal's relaxation began in space group C2/m with 12 atoms in the primitive cell, and ended within 0.03 Å of the higher symmetry of space group R-3m."]}, "run_times": {"this_property": ["r²SCAN+rVV10 single point, 13 runs (24 atoms, spin-polarised): from 62 s (40 k-points, cell with vacuum) to 4.2 min (440 k-points) on 16 vCPUs (AMD EPYC), summing to 40 min.", "r²SCAN+rVV10 relaxation in a fixed cell, 4 runs (24 atoms, 40 k-points, spin-polarised, cell with vacuum, 4 steps): 70 to 86 s each on 16 vCPUs (AMD EPYC), summing to 5.1 min.", "r²SCAN+rVV10 single point with band energies (24 atoms, 40 k-points, bands at 68 k-points, spin-polarised, cell with vacuum): 2.6 min on 16 vCPUs (AMD EPYC).", "Together these used 13 vCPU-hours."]}}